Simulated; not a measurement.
{"formula": "C2H8N2O3Pt", "space_group": "P2_12_12_1", "property": "orbital make-up of the electronic states", "method": {"name": "r²SCAN+rVV10, with Löwdin's projections of the states", "program": "our DFT code", "known_error": "In our tests on 61 crystals, our DFT code and VASP agreed within 0.05 eV on a centre and 1 point on a share nine times in ten, but another choice of orbitals often changes a share by 10 to 60% of itself, and typically moves a centre by 0.1 eV, or by 0.3 for an early metal's d and 0.7 for a metal's p."}, "notes": ["Our DFT code projects the states on free atoms' orbitals, made orthogonal by Löwdin's method, and our own script averages over energy, so counts and shares are approximate.", "A shell's centre is the mean energy of the middle 80% of its filled states, over all its element's atoms, and its marks are the means around their 10% and 90% points. Its count includes its share of the bonds, so a formally empty shell has one too.", "What a shell has below the lowest energy that is counted, as in the 2s bands of N, O and F, is left out, so its count can be short.", "Energies are from the valence-band top, and states are counted down to −12 eV. A shell may have gaps between its marks, so its centre is a mean and needn't be a level. Weight in a distant band can pull a mark far out, and the centre too.", "The shares of the highest filled and the lowest empty state are means over any states that are degenerate with them. Those within 0.3 eV can differ, since a flatter band nearby can outweigh that state.", "The rest of the states lies in shells that aren't named, such as most elements' outer s, or in no orbital, as between the atoms. Most metals' empty p shells aren't projected on, so their neighbours' counts and shares take in part of that weight.", "These states are calculated without spin–orbit coupling, which would split Pt 5d.", "The remaining notes are on the crystal's structure and ground state.", "In a crystal of molecules, the gap in r²SCAN+rVV10 was typically 35 to 45% narrower than by G₀W₀ in our tests.", "With spin–orbit coupling a gap in r²SCAN+rVV10 is usually too narrow, so it needn't be nearer the real one than the gap without."], "structure": {"cell": {"a": 5.545, "b": 7.076, "c": 14.011}, "sites": [["N", "4a", 0.0383, 0.0304, 0.1789], ["N", "4a", 0.0677, 0.8482, 0.789], ["H", "4a", 0.0808, 0.1634, 0.1535], ["H", "4a", 0.0696, 0.4422, 0.6954], ["H", "4a", 0.0405, 0.729, 0.8292], ["H", "4a", 0.0541, 0.8103, 0.719], ["H", "4a", 0.1376, 0.5026, 0.3384], ["H", "4a", 0.1112, 0.4483, 0.5323], ["H", "4a", 0.1455, 0.9368, 0.1433], ["H", "4a", 0.1811, 0.6864, 0.5082], ["Pt", "4a", 0.1068, 0.0349, 0.3209], ["C", "4a", 0.031, 0.506, 0.9877], ["C", "4a", 0.2502, 0.4419, 0.0429], ["O", "4a", 0.0363, 0.5126, 0.899], ["O", "4a", 0.1577, 0.0528, 0.4641], ["O", "4a", 0.2056, 0.4084, 0.1403]], "relaxed_in": "r²SCAN+rVV10", "starting_structure": "a measured one from the Crystallography Open Database"}, "values": {"filled_shells": {"N 2p": {"electrons_per_atom": 4.3, "centre_eV": -6.75, "lower_mark_eV": -8.5, "upper_mark_eV": -3.7}, "H 1s": {"electrons_per_atom": 0.5, "centre_eV": -7.06, "lower_mark_eV": -8.7, "upper_mark_eV": -2.7}, "Pt 5d": {"electrons_per_atom": 8.5, "centre_eV": -1.53, "lower_mark_eV": -5.9, "upper_mark_eV": -0.3}, "C 2p": {"electrons_per_atom": 2.1, "centre_eV": -6.41, "lower_mark_eV": -8.5, "upper_mark_eV": -2.8}, "O 2p": {"electrons_per_atom": 4.7, "centre_eV": -4.29, "lower_mark_eV": -8.4, "upper_mark_eV": -1.2}}, "shares_within_0.3_eV_of_the_valence_band_top_percent": {"Pt 5d": 57, "O 2p": 33, "H 1s": 4, "N 2p": 3, "C 2p": 1, "the rest": 2}, "shares_within_0.3_eV_of_the_conduction_band_bottom_percent": {"Pt 5d": 48, "N 2p": 17, "O 2p": 13, "C 2p": 4, "H 1s": 3, "the rest": 16}, "shares_of_the_highest_filled_state_percent": {"Pt 5d": 56, "O 2p": 34, "H 1s": 4, "N 2p": 4, "C 2p": 1, "the rest": 2}, "shares_of_the_lowest_empty_state_percent": {"Pt 5d": 48, "N 2p": 14, "O 2p": 12, "H 1s": 4, "C 2p": 4, "the rest": 18}}, "ground_state": {"method": "r²SCAN+rVV10", "program": "our DFT code", "energy_above_hull_meV_per_atom": 135, "magnetic_order": "none"}, "run_times": {"this_property": ["Our DFT code, r²SCAN+rVV10 single point with density of states (64 atoms, 60 k-points, 320-point k-mesh for the density of states): 3.8 min on 16 vCPUs (Intel Xeon)."]}}